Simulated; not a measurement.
{"formula": "MnPt5", "space_group": "C2/m", "property": "plasma frequency and Fermi velocity", "method": {"name": "r²SCAN", "program": "The DFT code and BoltzTraP2 26.3.1", "known_error": "In our tests on 28 metals, its plasma frequencies missed the measured ones by 13% in the median and were mostly too high, most of all in the magnets Fe and FeSn, at 1.7 and 2.6 times the measured."}, "notes": ["The sums over the Fermi surface are at 300 K, without spin–orbit coupling, averaged over magnetic domains. The plasma frequency is Drude's, unscreened. All electrons are taken to have one mean free path λ, which isn't calculated. Correlations that make electrons heavier are left out.", "These are the figures of the magnetic order that is given, and can change much with that order.", "The remaining notes are on the crystal's structure and ground state.", "r²SCAN can give a metal moments that are too large, or that the real one lacks, and can choose the wrong order."], "caution": "Some of these results are doubtful; see the notes after them.", "structure": {"cell": {"a": 12.165, "b": 2.778, "c": 5.522, "beta": 103.48}, "sites": [["Mn", "2a", 0, 0, 0], ["Pt", "2c", 0, 0, 0.5], ["Pt", "4i", 0.3336, 0, 0.1668], ["Pt", "4i", 0.3398, 0, 0.6731]], "relaxed_in": "r²SCAN", "starting_structure": "a calculated one from the Alexandria database"}, "values": {"plasma_frequency_eV": 4.87, "rms_fermi_velocity_1e5_m_per_s": 3.58, "resistivity_times_mean_free_path_1e-16_ohm_m2": 8.92, "lowest_plasma_frequency_eV": 3.7, "highest_plasma_frequency_eV": 5.59, "resistivity_times_mean_free_path_along_best_axis_1e-16_ohm_m2": 6.97, "resistivity_times_mean_free_path_along_worst_axis_1e-16_ohm_m2": 13.3}, "ground_state": {"method": "r²SCAN", "program": "dft", "energy_above_hull_meV_per_atom": 41, "magnetic_order": "antiferromagnetic"}, "notes_on_the_results": {"notes": ["The plasma frequency is 5.59 eV along b, 5.12 at 8° from the normal to the ab plane and 3.70 at 8° from a, with a root mean square of 4.87. On their own k-mesh, these sums have 1.07 states per eV and atom at the Fermi level.", "The resistivity times λ is 6.97 × 10⁻¹⁶ Ω m² along b, 8.48 at 4° from the normal to the ab plane and 13.3 at 4° from a, with a harmonic mean of 8.92.", "These figures aren't quite converged: between the two densest k-meshes that were used, the lowest, the middle and the highest plasma frequency differ by 0.09, 0.15 and 0.20 eV, and their root mean square by 3%.", "A check of the slopes at some points suggests that the interpolation makes the plasma frequency about 4% too low.", "The remaining notes are on the crystal's structure and ground state.", "The crystal lies 41 meV per atom above another structure of this formula, one from Alexandria in space group Cmmm."]}, "run_times": {"this_property": ["r²SCAN single point with band energies, 56 runs (12 atoms, 560 k-points, spin-polarised): from 38 s to 1.8 min (both of those: bands at 433 k-points) on 16 vCPUs, summing to 68 min.", "BoltzTraP2, band interpolation and Boltzmann transport, 3 runs (12 atoms, 22 bands): from 6 s (242 irreducible k-points) to 25 s (1,756 irreducible k-points) on 4 vCPUs (AMD EPYC), summing to 42 s.", "BoltzTraP2, band interpolation and Boltzmann transport, 2 runs (12 atoms, 22 bands): 72 s (4,916 irreducible k-points) and 11 min (13,862 irreducible k-points) on 32 vCPUs (Intel Xeon).", "Together these used 25 vCPU-hours."]}}